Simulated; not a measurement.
{"formula": "Er2HfS5", "space_group": "Pnma", "property": "point defect", "of": {"defect": "N on S's site", "site": ["S", "8d", 0.0956, 0.036, 0.6598]}, "method": {"name": "r²SCAN supercell at one k-point, searched from several starting structures in PBEsol, corrected for its size, and set against HSE06's band edges", "program": "VASP 6.6.1, with our DFT code for the band edges and the permittivity, and pydefect 0.10.1 for the correction", "known_error": "Twenty-four acceptors' levels were 0.26 eV from measured ones on average, and mostly too deep, and localised holes were up to 0.8 eV too deep; formation energies were 0.5 eV off for Schottky and Frenkel pairs, nearly all in halides, and a like calculation of neutral oxygen vacancies was 0.8 eV off."}, "notes": ["N₂ is taken as no richer than at 1000 K and 1 bar, and all else is at 0 K.", "The remaining notes are on the crystal's structure and ground state.", "Er is calculated as trivalent, with its 4f electrons held in the core, so their moment and levels are left out. Its PAW file is pslibrary's, regenerated with an added f projector that was set by agreement with VASP.", "The gap in r²SCAN is typically 20 to 30% too narrow, by our tests.", "The ground state's values with spin–orbit coupling are our DFT code's without it, plus the changes that VASP finds in r²SCAN, since our DFT code can't add it with our PAW files that hold 4f electrons in the core."], "caution": "Some of these results are doubtful; see the notes after them.", "values": {"host_band_gap_eV": 2.08, "stable_charges": [1, 0, -1], "transition_levels": [{"charges": "+1/0", "above_valence_band_eV": null, "below_conduction_band_eV": null}, {"charges": "0/-1", "above_valence_band_eV": 0.68, "below_conduction_band_eV": 1.4, "kind": "hole localised at the defect"}], "formation_energy_with_fermi_level_at_valence_band_top_eV": {"+1": 1.69, "0": 2.09, "-1": 2.77}, "formation_energy_with_fermi_level_in_mid_gap_eV": 1.73, "growth_for_these_energies": {"favours_the_defect": "most", "chemical_potentials_from_elements_at_0_K_eV": {"N": -1.03, "S": -0.97}, "in_equilibrium_with": ["the phases into which the crystal would decompose, in its place", "N₂ gas at 1000 K and 1 bar", "solid HfS₂ from the Materials Project", "solid Hf₂N₂S (structure by analogy)"]}, "unpaired_electrons": {"+1": 0, "0": 1, "-1": 0}}, "structure": {"cell": {"a": 11.498, "b": 7.657, "c": 7.207}, "sites": [["Er", "8d", 0.1793, 0.003, 0.0191], ["Hf", "4c", 0.4951, 0.25, 0.0757], ["S", "4c", 0.2078, 0.25, 0.3081], ["S", "4c", 0.3193, 0.25, 0.8299], ["S", "4c", 0.497, 0.25, 0.4485], ["S", "8d", 0.0956, 0.036, 0.6598]], "relaxed_in": "r²SCAN", "starting_structure": "a calculated one from the Materials Project"}, "ground_state": {"method": "r²SCAN", "program": "our DFT code", "energy_above_hull_meV_per_atom": 25, "magnetic_order_without_4f_moments": "none"}, "notes_on_the_results": {"notes": ["Charges from +1 to −1 were calculated, in a supercell of 64 atoms whose images lie 10.5 Å apart. There, at one mean-value k-point, away from Γ, VASP relaxed twelve defect structures with PBEsol, and then, with r²SCAN, the best at each charge that the defect held. A relaxation stops, often at its first step in the second functional, once it is predicted to gain under 4 meV more in the first or 8 meV in the second, and that gain is counted. One that runs out of steps may have up to 50 meV left. The size correction (after Kumagai and Oba) uses a static permittivity of 16.8 to 19.1 by axis. Of three sites it is on the one that is lowest at a charge of −1, by 0.31 and 0.84 eV in PBEsol. Its other charges were started only there, and on another site its levels may differ. Of the four sites that S has, only three were calculated.", "Aligned by the mean electrostatic potential, HSE06's valence-band top lies 0.35 eV below r²SCAN's, and its conduction-band bottom 0.12 eV above r²SCAN's, whose gap is 1.60 eV with the supercell's settings. These values leave out spin–orbit coupling, which narrows the ground state's gap by 0.05 eV. The 4f electrons of Er are held in the core, so any band edge, level or trapping that they would bring is left out. Unless it is said below, a deep level stays put while those edges move, so its depth changes by that edge's shift.", "The level (+1/0) isn't settled, since if the localised hole comes out too deep, it comes out too near the valence band. The crossing (+1/−1) doesn't depend on that, and lies 0.54 eV above the valence-band top. At the level (0/−1) the hole is localised on a single S (one with 4 Er and 1 Hf neighbours). Its energy is taken from the orbital that it empties, in the distorted cell with that orbital filled, since r²SCAN would spread it out, and moves with the valence-band top from r²SCAN to HSE06. In our tests holes that spread this far over their neighbours came out 0.2 to 0.3 eV too deep in a cell of the usual size.", "At a charge of −1, it has 2 Hf at 2.09 Å and 2 Er at 2.50 to 2.54 Å, where S had 2 Hf at 2.50 to 2.63 Å and 2 Er at 2.78 Å, and lies 0.3 Å off the site. At a charge of +1, it has 1 S at 1.77 Å, 1 Hf at 2.07 Å and 1 Er at 2.41 Å, where S had 2 Hf at 2.50 to 2.63 Å and 2 Er at 2.78 Å (of which 1 Er is now 4.22 Å away and 1 Hf is now 4.05 Å away), and lies 1.7 Å off the site. At a charge of 0 the defect has the localised hole. 49% of its orbital is on one S, with 6% on another S nearby. The first S's 4 bonds to Er, of 2.75 to 2.90 Å, change by between −0.08 and +0.07 Å, and its bond to Hf, of 2.99 Å, lengthens by 0.80 Å. The S moves 0.48 Å relative to those neighbours.", "These energies put the crystal 25 meV per atom above its competing phases of other formulas, which is within the functional's error, so it is taken as level with them, which narrows the chemical potentials' range or fixes them.", "The following capture's numbers are only for information, and aren't settled, since the carrier is loosely trapped, and in GaN such a one's emission came out 0.8 eV too low. At a charge of 0 the defect can capture an electron from the conduction-band bottom, which frees 1.40 eV. The atoms then move, by 6.6 amu^½ Å in mass-weighted distance, and give 0.34 eV to phonons, so the emission peaks at 1.06 eV. Of that relaxation, 0.12 eV is the correction for the cell's size, mostly for the ions' polarisation beyond it. The motion and its forces are only those within the cell. By the forces that set off that motion, the phonons' mean energy is 24 meV, and so the Huang–Rhys factor is 14. That makes the band 0.21 eV wide at half its height in the cold, and 0.32 eV at 300 K. The two states' parabolas cross 0.84 eV up, which is the classical barrier to capture without light. Any error in HSE06's gap passes into these energies.", "These numbers aren't settled, and are only for information. Counted from the valence-band top, the runs put the level (+1/0) at 0.40 eV.", "The charge 0 is stable by only 0.14 eV, which is within this method's error, so it may not be stable at all. Only the nearest neighbours are listed, so longer bonds may be left out."]}, "run_times": {"this_property": ["Our DFT code, r²SCAN single point (32 atoms, 18 k-points): 33 s on 4 vCPUs (Intel Xeon).", "Our DFT code, HSE06 single point (32 atoms, 18 k-points): 3.0 min on 32 vCPUs (Intel Xeon).", "Our DFT code, r²SCAN single point with band energies (32 atoms, 32 k-points, bands at 4 k-points): 16 s on 16 vCPUs (AMD EPYC).", "Our DFT code, r²SCAN DFPT Γ-point phonons, permittivity and Born charges with their ground state (32 atoms, 24 k-points, 144-point k-mesh for the field's response in a reduced basis): 31 min on 16 vCPUs (AMD EPYC).", "pydefect, finite-size charge corrections, 17 runs: 2 to 4 s each on 4 vCPUs, summing to 49 s.", "Its runs, timed or not, include those on the perfect crystal, and any on an element, but not those behind its hull of competing phases."]}}